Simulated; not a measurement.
{"formula": "NdCuIn", "space_group": "P-62m", "property": "surface energy and work function", "of": {"face": "(1 1 -2 1)", "terminations": ["CuIn, with Nd at 0.49 Å beneath it as cut", "2 Cu, with 2 Nd at 0.24 Å beneath it as cut"]}, "method": {"name": "r²SCAN on a slab", "program": "our DFT code", "known_error": "In our r²SCAN tests, work functions were 0.2 eV too low on average and up to 0.7 (37 faces of 16 crystals), and five elements' mean surface energies within 21% of measurement; compounds' are untested."}, "notes": ["The surface stress is rough: in our test on one face of a metal, it went from 0.8 to 1.9 N/m with the mesh and the thickness.", "The cut breaks 12.4 Nd–In (3.28 to 3.41 Å), 9.6 Nd–Cu (3.06 to 3.11 Å), 6.9 Cu–In (2.77 to 2.89 Å), 5.5 Nd–Nd (3.92 Å) and 2.8 In–In (3.20 Å) bonds per nm², for the two new faces together.", "The slab's two sides differ, so its energy and stress are their means, and any pair of numbers is in the order of the terminations.", "The slab is bare and stoichiometric. A learned potential (PET-OMat) chose its cut and starting positions, from which r²SCAN relaxed it, with its middle held. A reconstruction may have been missed, and no other thickness was tried.", "The remaining notes are on the crystal's structure and ground state.", "Nd is calculated as trivalent, with its 4f electrons held in the core, so their moment and levels are left out. Its PAW file is pslibrary's, regenerated with an added f projector that was set by agreement with VASP."], "values": {"mean_surface_energy_J_per_m2": 1.07, "work_function_eV": [3.89, 3.28], "mean_tensile_surface_stress_averaged_over_directions_N_per_m": 1.1, "outer_atoms_move_out_from_slab_middle_A": [{"In": -0.08, "Cu": -0.12}, {"Cu": -0.27}]}, "structure": {"cell": {"a": 7.509, "c": 4.133}, "sites": [["Nd", "3f", 0.4147, 0, 0], ["Cu", "1a", 0, 0, 0], ["Cu", "2d", "1/3", "2/3", 0.5], ["In", "3g", 0.7543, 0, 0.5]], "relaxed_in": "r²SCAN", "starting_structure": "a calculated one from the Materials Project", "slab": {"atoms": 36, "thickness_A": 11.1, "surface_cell": {"a": 8.57, "b": 8.57, "gamma": 98.7}}}, "ground_state": {"method": "r²SCAN", "program": "our DFT code", "energy_above_hull_meV_per_atom": 0, "magnetic_order_without_4f_moments": "none"}, "notes_on_the_results": {"notes": ["Another cut of this face gives 1.14 J/m², as the mean of its two sides."]}, "run_times": {"this_property": ["The learned potential PET-OMat, first guess at the structure, which DFT may not use (9 atoms): 10 s on 4 vCPUs (AMD EPYC).", "The learned potential PET-OMat, screening and relaxations of candidate slabs, 3 runs (at most 112 atoms): from 29 s (1 face) to 5.1 min (11 faces) on 16 vCPUs, summing to 6.3 min.", "Our DFT code, r²SCAN relaxation in a fixed cell, 5 runs (cell with vacuum): from 24 s (27 atoms, 25 k-points, 4 steps) to 4.8 min (72 atoms, 15 k-points, 5 steps) on 16 vCPUs, summing to 9.2 min.", "Our DFT code, r²SCAN single point, 7 runs: from 24 s (27 atoms, 64 k-points, cell with vacuum) to 3.4 min (36 atoms, 56 k-points, cell with vacuum) on 16 vCPUs, summing to 11 min.", "Our DFT code, r²SCAN single point, 3 runs (9 atoms): from 36 s (1,024 k-points) to 3.4 min (1,176 k-points) on 4 vCPUs (Intel Xeon), summing to 5.9 min.", "Together these used 7.5 vCPU-hours.", "These runs were for 5 cuts of its faces together."]}}